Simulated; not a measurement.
{"formula": "LaNi5In", "space_group": "P6_3/mmc", "property": "magnetic ground state among collinear orders", "method": {"name": "r²SCAN", "program": "dft", "known_error": "On metals of V to Ni other than oxides and halides in our tests, it told rightly whether a magnet has a net moment or is an antiferromagnet in 82 of 96, made strong magnets' net moments 14% too large on average, and gave moments to 13 of 22 that have no magnetic order. Its competing phases and elements may have used any of our builds. Put on one zero, their energies agreed within 0.13 meV per atom in nine of ten, but about one magnetic run in fifty ended in another state."}, "notes": ["The moments are spins alone, and a site's is that within a sphere whose radius is about 0.4 of its atom's shortest bond.", "A label such as La1 counts that element's sites, in the structure's order.", "Moments that are too large can reverse the polarisation's sign, as they do in iron.", "In our tests r²SCAN made most magnetic metals' net moments too large, a few by over half. A weak moment can be several times too large, and even a large one may not be real."], "caution": "Some of these results are doubtful; see the notes after them.", "values": {"magnetic_order": "ferromagnetic", "kind_of_order_is_decided_in_this_method": false, "net_moment_μB_per_formula_unit": 1.42, "magnetisation_T": 0.16, "site_moments_μB": {"La1": -0.04, "La2": -0.06, "Ni1": 0.33, "Ni2": 0.51, "Ni3": 0.19, "Ni4": 0.38}, "spin_polarisation_at_fermi_level_percent": -38, "list_of_orders": [{"order": "parallel spins", "energy_meV_per_magnetic_atom": 0}, {"order": "spins opposed in none of the Ni2–Ni4 pairs at 4.26 Å and half of the Ni4–Ni4 pairs at 6.06 Å (0.2 to 0.5 μB on only 9/10 of the Ni)", "energy_meV_per_magnetic_atom": 0.4}, {"order": "spins opposed in none of the Ni2–Ni4 pairs at 4.26 Å and all of the Ni4–Ni4 pairs at 6.06 Å (0.4 μB on only 4/5 of the Ni)", "energy_meV_per_magnetic_atom": 2.3}]}, "structure": {"cell": {"a": 4.916, "c": 19.832}, "sites": [["La", "2a", 0, 0, 0], ["La", "2c", "1/3", "2/3", 0.25], ["Ni", "2b", 0, 0, 0.25], ["Ni", "2d", "1/3", "2/3", 0.75], ["Ni", "4f", "1/3", "2/3", 0.5492], ["Ni", "12k", 0.166, 0.332, 0.6485], ["In", "4f", "1/3", "2/3", 0.0852]], "relaxed_in": "r²SCAN", "starting_structure": "a calculated one from the Materials Project"}, "ground_state": {"method": "r²SCAN", "program": "dft", "energy_above_hull_meV_per_atom": 0}, "notes_on_the_results": {"notes": ["By their coarse meshes of k-points, the list's energies can be several meV off.", "The polarisation is averaged over about 0.1 eV, and is negative since it favours the minority spin.", "The magnetic order is undecided, since the lowest states are too close to rank with confidence. One of them has opposed spins and no net moment, and the values are for another.", "This is the lowest state found from 87 collinear starts. The list's distances and energies, per magnetic atom, are from rougher runs with fewer k-points, on the structure relaxed from parallel spins. With the full k-points, and relaxed only where that promised a gain, the best other state lies 0.9 meV per magnetic atom higher. The list leaves out further states, from +12.5 up. The atoms that count as magnetic here are 4/5 of the Ni."]}}